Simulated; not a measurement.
{"formula": "Bi3SbTe6", "space_group": "R-3m", "property": "barrier to an ion's migration", "of": {"ion": "Te", "charge": -2, "mechanism": "vacancy", "path": "the easiest"}, "method": {"name": "r²SCAN+rVV10 in a supercell, on paths from nudged elastic bands in the learned potential PET-MAD", "program": "The DFT code, with UPET 0.3.1 and ASE 3.30 for the paths", "known_error": "For doubly charged ions in crystals without moments we have compared only four barriers with measurements, which plain r²SCAN missed by 0.1 to 0.3 eV, three of them too low."}, "notes": ["The values leave out spin–orbit coupling.", "The remaining notes are on the crystal's structure and ground state.", "The ground state's band edges weren't searched for again with spin–orbit coupling, so its gap with that may be too wide. The ground state's two gaps alone don't show whether spin–orbit coupling has inverted the bands.", "Without spin–orbit coupling, the gap in r²SCAN+rVV10 of a compound of Pb, Bi or Po can be far wider than the real one, as it is in PbTe and Bi₂Te₃.", "With spin–orbit coupling a gap in r²SCAN+rVV10 is usually too narrow, unless the bands are inverted, so it needn't be nearer the real one than the gap without."], "caution": "Some of these results are doubtful; see the notes after them.", "structure": {"cell": {"a": 8.737, "c": 31.327}, "sites": [["Bi", "18h", 0.1659, 0.8341, 0.7316], ["Sb", "6c", 0, 0, 0.3972], ["Te", "3a", 0, 0, 0], ["Te", "6c", 0, 0, 0.2126], ["Te", "9e", 0.5, 0, 0], ["Te", "18h", 0.162, 0.838, 0.5481]], "relaxed_in": "r²SCAN+rVV10", "starting_structure": "an ordered model of a disordered alloy, made by putting other elements into a structure from the Materials Project or the Crystallography Open Database and relaxing it with the learned potential PET-OMat"}, "values": {"barrier_eV": null}, "ground_state": {"method": "r²SCAN+rVV10", "program": "dft", "energy_above_hull_meV_per_atom": 0, "magnetic_order": "none"}, "notes_on_the_results": {"notes": ["No barrier is given, since with the charge of Te as a simple ion, the vacancy's supercell has an empty level that is no higher than the top of the crystal's valence band, so the vacancy wouldn't keep that charge in r²SCAN+rVV10.", "The search ran in the learned potential PET-MAD, in a supercell of 80 atoms that repeats every 14.5 Å, with the crystal's lattice held. The vacancy is made by removing Te²⁻, against a uniform background charge.", "As the potential relaxes it, without DFT, the vacancy is lowest at Te4. It is 0.11 eV higher at Te3, 0.21 eV higher at Te2 and 0.30 eV higher at Te1. In r²SCAN+rVV10, with the potential's correction for the cell's size, Te4 is the lowest, and Te3 is 0.22 eV higher, Te2 is 0.24 eV higher and Te1 is 0.43 eV higher.", "Energies are counted from the vacancy's lowest form, and the potential's values, with the same correction for the cell's size, are in brackets. Those come from structures that the potential relaxed and DFT didn't. The vacancy's hops calculated in r²SCAN+rVV10 are one from Te4 to Te4, of 3.88 Å, with its saddle at 1.05 eV (1.04); one from Te4 to Te2, of 3.93 Å along ⟨−2 2 1⟩, at 1.13 eV (1.08).", "The potential's own energies, on structures that it relaxed and DFT didn't, give 1.08 eV. Taken as they stand, DFT's give a path in the ab plane at 1.13 eV, which includes +0.02 eV for the cell's size, from structures that the potential relaxed and DFT didn't. That figure fails a check, so it may be far off, and doesn't count as a value.", "In the supercell the potential has 1.07 eV for the saddle that limits its own easiest path, and on the same structures, with no atom moved, a second potential, PET-OMat, has 1.10 eV."]}, "run_times": {"this_property": ["The learned potential PET-MAD, relaxations and nudged elastic bands for a vacancy's hops (79 atoms, at least 10 paths, minima and saddles relaxed again with 319 atoms): 11 min on 16 vCPUs (Intel Xeon).", "The learned potential PET-MAD, finite-difference Hessian to precondition DFT's steps, 6 runs (79 atoms): 73 s to 1.8 min each on 4 vCPUs (AMD EPYC), summing to 9.7 min.", "r²SCAN+rVV10 single point, 21 runs (79 atoms, 4 k-points, charged cell): 20 to 45 s each on 16 vCPUs (AMD EPYC), summing to 12 min.", "Together these used 6.9 vCPU-hours."]}}